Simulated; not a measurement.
{"formula": "La3AlGe3", "space_group": "Imm2", "property": "plasma frequency and Fermi velocity", "method": {"name": "r²SCAN", "program": "The DFT code and BoltzTraP2 26.3.1", "known_error": "In our tests on 28 metals, its plasma frequencies missed the measured ones by 13% in the median and were mostly too high, most of all in the magnets Fe and FeSn, at 1.7 and 2.6 times the measured."}, "notes": ["BoltzTraP2 interpolated the bands from 1449 irreducible k-points. The sums over the Fermi surface are at 300 K, without spin–orbit coupling. The plasma frequency is Drude's, unscreened. All electrons are taken to have one mean free path λ, which isn't calculated. Correlations that make electrons heavier are left out.", "These are the figures of the magnetic order that is given, and can change much with that order.", "The remaining notes are on the crystal's structure and ground state.", "r²SCAN can give a metal moments that are too large, or that the real one lacks, and can choose the wrong order."], "caution": "The crystal's structure or ground state is in some doubt; see the notes after the results.", "values": {"plasma_frequency_eV": 2.72, "rms_fermi_velocity_1e5_m_per_s": 4.02, "resistivity_times_mean_free_path_1e-16_ohm_m2": 28.5, "lowest_plasma_frequency_eV": 1.89, "highest_plasma_frequency_eV": 3.56, "resistivity_times_mean_free_path_along_best_axis_1e-16_ohm_m2": 17.9, "resistivity_times_mean_free_path_along_worst_axis_1e-16_ohm_m2": 55.9, "spin_polarisation_of_current_percent": 17}, "structure": {"cell": {"a": 4.161, "b": 4.545, "c": 19.055}, "sites": [["La", "2a", 0, 0, 0], ["La", "2a", 0, 0, 0.3702], ["La", "2b", 0, 0.5, 0.6812], ["Al", "2b", 0, 0.5, 0.2508], ["Ge", "2a", 0, 0, 0.5395], ["Ge", "2a", 0, 0, 0.8257], ["Ge", "2b", 0, 0.5, 0.1202]], "relaxed_in": "r²SCAN", "starting_structure": "a calculated one from the Alexandria database"}, "ground_state": {"method": "r²SCAN", "program": "dft", "energy_above_hull_meV_per_atom": 35, "magnetic_order": "ferromagnetic", "kind_of_order_is_decided_in_this_method": false}, "notes_on_the_results": {"notes": ["The plasma frequency is 3.56 eV along a, 2.43 along b and 1.89 along c, with a root mean square of 2.72.", "The resistivity times λ is 17.9 × 10⁻¹⁶ Ω m² along a, 31.6 along b and 55.9 along c, with a harmonic mean of 28.5.", "The mean plasma frequency is 2.08 eV for the majority spin and 1.75 eV for the minority spin, which add in squares. In these sums the two spins have 0.23 and 0.22 states per eV and atom, with root-mean-square velocities of 4.29 and 3.71 × 10⁵ m/s. With one relaxation time, the current's spin polarisation is 17%, in favour of the majority spin.", "The remaining notes are on the crystal's structure and ground state.", "The magnetic order is undecided, since the lowest states are too close to rank with confidence."]}, "run_times": {"this_property": ["r²SCAN single point with band energies, 7 runs (7 atoms, 512 k-points, spin-polarised): from 26 s (bands at 82 k-points) to 88 s (bands at 1,449 k-points) on 16 vCPUs (AMD EPYC), summing to 5.7 min.", "BoltzTraP2, band interpolation and Boltzmann transport, 4 runs (7 atoms, 9 bands): from 5 s (82 irreducible k-points) to 20 s (1,449 irreducible k-points) on 4 vCPUs (AMD EPYC), summing to 37 s.", "Together these used 93 vCPU-minutes."]}}